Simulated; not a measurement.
{"formula": "CsKCuAs", "space_group": "P2_1/m", "property": "refractive index and optical absorption", "method": {"name": "r²SCAN+rVV10 by independent particles, moved to HSE06's gap, without excitons, local fields, phonons or spin–orbit coupling", "program": "dft", "known_error": "In our tests on 54 crystals with direct gaps over 1.2 eV, it missed the refractive index measured below the gap by 3% on average, while Abbe numbers were about a quarter too high, and absorption near the edge was often only half the measured."}, "notes": ["The onsets share the error of HSE06's gap. In our tests on 80 compounds of Cu or Ag, HSE06 missed the measured gap by 0.35 eV on average, and was usually too narrow.", "Coordinates of k are in the reciprocal axes of the conventional cell."], "caution": "Some of these results are doubtful; see the notes after them.", "structure": {"cell": {"a": 5.977, "b": 5.926, "c": 7.294, "beta": 111.47}, "sites": [["Cs", "2e", 0.4224, 0.25, 0.8257], ["K", "2e", 0.7745, 0.25, 0.5184], ["Cu", "2a", 0, 0, 0], ["As", "2e", 0.1582, 0.25, 0.2595]], "relaxed_in": "r²SCAN+rVV10", "starting_structure": "a calculated one from the Open Quantum Materials Database"}, "values": {"refractive_index_at_long_wavelengths": 2.51, "electronic_permittivity": 6.34, "refractive_index_at_589_nm": 3.13, "refractive_index_at_589_nm_by_polarisation": {"at 17° from a": 2.63, "at 39° from c": 2.88, "along b": 3.87}, "birefringence_at_long_wavelengths": 0.287, "birefringence_at_589_nm": 1.243, "abbe_number": null, "onset_of_direct_absorption_at_1_per_μm_eV": 1.98, "onset_above_band_gap_eV": 0.54, "onset_of_direct_absorption_at_10_per_μm_eV": 2.49, "direct_absorption_at_589_nm_per_μm": 4.4, "efficiency_of_an_ideal_solar_cell_0.5_μm_thick_by_direct_absorption_percent": 23.0}, "ground_state": {"method": "r²SCAN+rVV10", "program": "dft", "energy_above_hull_meV_per_atom": 0, "magnetic_order": "none"}, "notes_on_the_results": {"notes": ["Every transition is moved up by 0.51 eV, which makes the least direct gap 1.45 eV, as in HSE06. That is also its band gap, to within 0.02 eV.", "The transition across r²SCAN+rVV10's least direct gap, at the zone-boundary point k = (0, 0, 0.5), is weak: its Kane energy 2|p|²/m is 0.28 eV, as a mean over polarisations. The first transition at that point whose mean Kane energy is 1 eV or more lies 0.59 eV higher.", "Direct absorption that is under 1 per μm, but can still matter in a thick piece, begins at the least direct gap of 1.45 eV.", "Some polarisation reaches 1 per μm at 1.49 eV, and at 2.64 eV all of them do, a spread of 1.15 eV. The first polarisation lies along a and the last at 10° from c, 78° apart. In between, the strongest absorption falls back to 1.3 per μm, at 1.96 eV.", "Up to 8 eV, the mean ε₂, smoothed by 0.1 eV, has a peak of 8.1 at 3.5 eV.", "Light of 589 nm lies above the direct gap, so the index there is the real part of a complex one, which we haven't tested and which can change fast with the wavelength. The mean index rises by 0.2098 from 656 to 486 nm, for an Abbe number of 10.1, which doesn't count, since the crystal absorbs at or near those wavelengths.", "The mean indices, the absorption, its onsets and the efficiency are from n and k averaged over the three principal polarisations, whose permittivities are the eigenvalues of the complex tensor. The electronic permittivity is the mean of those eigenvalues in the static limit, and so needn't be the mean index squared. At 589 nm the three polarisations have indices of 2.63, 2.88 and 3.87, and coefficients 4πk/λ of 1.2, 0.45 and 11 per μm. The onsets that are given for single polarisations are for linear ones, which needn't be these. Where the polarisations differ much, a real film or powder can be far from their mean, depending on its grains' size and orientation.", "Sunlight (AM1.5G) offers 31.1 mA/cm² above the band gap of 1.44 eV, of which a film 500 nm thick on a mirror, with no reflection at its front, absorbs 21.9. With only the radiative loss of a perfect absorber with that gap, a film's efficiency would be 23.0%.", "The remaining notes are on the crystal's structure and ground state.", "At its size, the gap in r²SCAN+rVV10 is typically 20 to 40% too narrow, by our tests, and can be under half the real one."]}, "run_times": {"this_property": ["HSE06 single point with band energies (8 atoms, 80 k-points, bands at 2 k-points): 14 s on 16 vCPUs (AMD EPYC).", "r²SCAN+rVV10 single point with independent-particle optics (8 atoms, 72 k-points, 36-point k-mesh for the optics, 95 bands, k·p interpolation between the k-points): 81 s on 4 vCPUs (Intel Xeon).", "r²SCAN+rVV10 single point with independent-particle optics (8 atoms, 72 k-points, 1 k-point for the optics, 14 empty bands): 44 s on 4 vCPUs (Intel Xeon).", "Together these used 12 vCPU-minutes."]}}